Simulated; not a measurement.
{"formula": "Sr3SF3", "space_group": "R-3", "property": "spin–orbit splittings at the band edges", "method": {"name": "r²SCAN with spin–orbit coupling", "program": "dft", "known_error": "In our tests on 11 semiconductors with no atom heavier than tellurium, r²SCAN's split-off energies were typically 5% under the measured ones (in Carrier and Wei, arXiv:cond-mat/0403409), while its gaps are usually too narrow, and its spin splittings have had only one test against measurement (Sakano et al., arXiv:1205.3005)."}, "notes": ["The bands, and so the gap, were made self-consistent with spin–orbit coupling, with no atom moved.", "The crystal has an inversion, which with time reversal keeps every level twofold, so no band's spins are split.", "Coordinates of k are in the reciprocal axes of the conventional cell.", "The remaining notes are on the crystal's structure and ground state.", "The gap in r²SCAN is typically 20 to 30% too narrow, by our tests."], "values": {"r²SCAN_gap_without_the_coupling_eV": 1.13, "r²SCAN_gap_with_the_coupling_eV": 1.13, "valence_top_at": "zone-boundary point k = (0, 0.5, 1)", "conduction_bottom_at": "zone-boundary point k = (0, 0, 1.5)", "valence_spin_splitting_meV": 0, "valence_spin_splitting_coefficient_α_eV_Å": 0, "conduction_spin_splitting_meV": 0, "conduction_spin_splitting_coefficient_α_eV_Å": 0}, "structure": {"cell": {"a": 7.192, "c": 20.649}, "sites": [["Sr", "18f", -0.0002, 0.3307, 0.4142], ["S", "6c", 0, 0, 0.1666], ["F", "18f", -0.0006, 0.3344, 0.6268]], "relaxed_in": "r²SCAN", "starting_structure": "a calculated one from the Alexandria database"}, "ground_state": {"method": "r²SCAN", "program": "dft", "energy_above_hull_meV_per_atom": 60, "magnetic_order": "none"}, "notes_on_the_results": {"notes": ["Without the coupling, neither edge is a threefold level that lies clear of the other bands, so no split-off energy is given."]}, "run_times": {"this_property": ["r²SCAN+SOC single point with band energies (14 atoms, 50 k-points, with a search for the band edges over many further k-points): 12 s on 16 vCPUs (AMD EPYC)."]}}